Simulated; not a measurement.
{"formula": "Rh3Bi2Te2", "space_group": "P2_1/c", "property": "plasma frequency and Fermi velocity", "method": {"name": "r²SCAN", "program": "The DFT code and BoltzTraP2 26.3.1", "known_error": "In our tests on 28 metals, its plasma frequencies missed the measured ones by 13% in the median and were mostly too high, most of all in the magnets Fe and FeSn, at 1.7 and 2.6 times the measured."}, "notes": ["BoltzTraP2 interpolated the bands from 1358 irreducible k-points. The sums over the Fermi surface are at 300 K, without spin–orbit coupling. The plasma frequency is Drude's, unscreened. All electrons are taken to have one mean free path λ, which isn't calculated. Correlations that make electrons heavier are left out."], "values": {"plasma_frequency_eV": 2.48, "rms_fermi_velocity_1e5_m_per_s": 2.62, "resistivity_times_mean_free_path_1e-16_ohm_m2": 23.4, "lowest_plasma_frequency_eV": 2.11, "highest_plasma_frequency_eV": 2.96, "resistivity_times_mean_free_path_along_best_axis_1e-16_ohm_m2": 17.8, "resistivity_times_mean_free_path_along_worst_axis_1e-16_ohm_m2": 28.9}, "structure": {"cell": {"a": 6.841, "b": 6.982, "c": 7.013, "beta": 107.91}, "sites": [["Rh", "2a", 0, 0, 0], ["Rh", "4e", 0.2709, 0.0197, 0.7471], ["Bi", "4e", 0.132, 0.6577, 0.8808], ["Te", "4e", 0.3658, 0.1577, 0.1164]], "relaxed_in": "r²SCAN", "starting_structure": "a calculated one from the Alexandria database"}, "ground_state": {"method": "r²SCAN", "program": "dft", "energy_above_hull_meV_per_atom": 64, "magnetic_order": "none"}, "notes_on_the_results": {"notes": ["The plasma frequency is 2.96 eV along b, 2.29 at 8° from the normal to the ab plane and 2.11 at 8° from a, with a root mean square of 2.48. On their own k-mesh, these sums have 0.78 states per eV and atom at the Fermi level.", "The resistivity times λ is 17.8 × 10⁻¹⁶ Ω m² along b, 26.8 at 4° from c and 28.9 at 4° from the normal to the bc plane, with a harmonic mean of 23.4."]}, "run_times": {"this_property": ["r²SCAN single point with band energies, 8 runs (14 atoms, 144 k-points): from 12 s (bands at 75 k-points) to 84 s (bands at 679 k-points) on 16 vCPUs, summing to 7.1 min.", "BoltzTraP2, band interpolation and Boltzmann transport, 4 runs (14 atoms, 8 bands): from 2 s (75 irreducible k-points) to 9 s (1,358 irreducible k-points) on 4 vCPUs (Intel Xeon), summing to 17 s.", "Together these used 1.9 vCPU-hours."]}}